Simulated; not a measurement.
{"material": "ZrO2 with La on 12.5% of the cation sites and compensating vacancies on 3.12% of the O sites, stress-free", "series": ["Fluorite oxides with 4 La on cation sites and 2 anion vacancies, in a cell of 32 formula units, stress-free: the host changes", "ZrO2 with 4 X on cation sites and 2 anion vacancies, in a cell of 32 formula units, stress-free: the element X changes", "ZrO2 with 2n La on cation sites and n anion vacancies, in a cell of 32 formula units, stress-free: the number n changes", "ZrO2 with 4 La on cation sites and 2 anion vacancies, in a cell of 32 formula units, stress-free: the dopants' arrangement changes"], "method": "Plane-wave PAW DFT in our DFT code, with static nuclei, in a neutral periodic cell of 32 formula units, Zr28La4O62. Structures were searched with the learned potential PET-MAD, which also proposed the steps, and relaxed on r²SCAN+rVV10's forces at the k-point (¼, ¼, ¼). Values in r²SCAN, PBEsol and LDA are each relaxed again in that functional, on its own lattice, and HSE06's are single points on the r²SCAN+rVV10 structures. Energies, gaps and charges are taken on four k-points that include Γ, after a search for lower electronic states, which also tries spin in the main method, and in the others if the gap is narrow. A gap is between the last filled and the first empty level there, a defect's included. The smooth cutoff is centred at 570 eV, or 510 eV in HSE06. The cell's edges are free and its angles held. The polar phase's long axis is a, its polar and spacer layers alternate along b, and its polar axis is c. Space groups are those of the pure oxides. The starting state was tested for a plateau by relaxing its atoms further, towards 0.001 eV/Å, and then its cell if they moved, and any fall of over 0.5 meV per formula unit was kept. The reversed states and any minimum on a route weren't tested so. The cations are in one fixed quasi-random arrangement. Coordinations are Hoppe's effective ones, with their weighted bond lengths. The dopants' and vacancies' sites aren't searched again in the reversed state, so it can differ in energy. Uniform reversal is a climbing elastic band on which the rows of anions along c are held in step, as is the ions' net shift along a and b. The atoms are otherwise free. A barrier is its top over the starting state. That top wasn't tested for a second unstable direction, so a lower way may lie beside it. The polarisation is half the charge that a reversal moves along c, by Berry phases. Those phases, and the images' and the reversed state's energies, are at (¼, ¼, ¼). The steepest slope is the field along c at which the band's own path would run downhill throughout. Nothing is relaxed in a field, so it only estimates the intrinsic coercive field. Real films switch by nuclei and moving walls, at lower fields.", "known_errors": ["The checks against measurements give mean differences, for r²SCAN+rVV10 unless another method is named. Our marks were set beforehand. A value's is in brackets, and changes between compositions or stresses have to be within 50% of their size, with 80% going the right way.", "The polarisation by the tetragonal route, against spontaneous ones inferred from Y-doped HfO2 films: 12% off on 3 values (mark 20%). This met our marks.", "That polarisation, against √3 times the remanent one of (111) HfO2 films with Ce, Y or Zr: 2.1 times as large on 5 values (mark 20%); the changes are 46% off; 2 of 2 go the right way. This missed our marks. A remanent value counts only the part of a film that is polar and switches.", "The steepest slope of a uniform reversal's energy against its polarisation, on the route where it's least, against the coercive fields along c of (111) HfO2 films with Ce, Y or Zr: 7.7 times as large on 5 values (mark 50%). This missed our marks. Films switch by nuclei and moving walls.", "Barriers have no measured values. Other dopants weren't checked, nor the effects of vacancies or strain.", "VASP's r²SCAN+rVV10 differs by 4% on 22 barriers (of 74 meV per formula unit on average).", "In undoped crystals, on 24 barriers (of 106 meV per formula unit on average), the differences from the RPA are 5% for r²SCAN+rVV10, 7% for r²SCAN, 5% for PBEsol, 9% for LDA and 12% for HSE06.", "The free path is searched twice, the second time harder, and the lower sound one is kept. ", "Our DFT code warns that the Berry phases' mesh is coarse, but 2×2×4 k-points changed 15 polarisations by 0.3% at most.", "Another quasi-random arrangement of the dopants changed 48 uniform barriers by 11% on average, and 37 meV per formula unit at most."], "doubts": ["Some of these results are doubtful; see the notes after them."], "starting_state": {"r²SCAN+rVV10": {"a_b_c_A": [5.275, 5.14, 5.195], "volume_per_cation_site_A3": 35.21, "by_element": {"La": {"coordination": 7.3, "bond_A": 2.429, "bader_charge_e": 2.15}, "Zr": {"coordination": 6.5, "bond_A": 2.145, "bader_charge_e": 2.68}, "O": {"coordination": 3.3, "bond_A": 2.161, "bader_charge_e": -1.35}}, "mean_anion_shifts_from_fluorite_A": {"tetragonal_along_a": 0.26, "polar_along_c": 0.179, "antipolar_along_c": 0.167}}, "gap_eV": {"r²SCAN+rVV10": 4.05, "HSE06": 5.16}}, "uniform_reversal": {"by the tetragonal structure": {"motion": "The threefold oxygens go back through their fluorite sites, and the same layers end polar.", "no_band_to_a_reversed_state": "In r²SCAN+rVV10 the reversed state relaxed to a structure nearer to the tetragonal phase. It ended 0.26 Å rms from the pure tetragonal phase, with 1 atom over 0.7 Å from its sites, and 19% of the way to the polar phase.", "r²SCAN+rVV10": {"tetragonal_minimum": "a distorted one, in which only 62% of the Hf and Zr that could have eight bonds keep them", "anions'_mean_travel_against_the_cations_A": 0.133, "effective_charge_of_an_anion_over_that_travel_e": -1.99, "images": {"charge_switched_uC_per_cm2": [0.0, 3.5, 8.5, 11.7, 15.7, 19.9, 23.3], "energy_meV_per_formula_unit": [0.0, 2.9, 7.0, 5.5, -1.4, -11.8, -16.9], "largest_force_left_eV_per_A": 0.04}}, "top": {"r²SCAN+rVV10": {"a_b_c_A": [5.249, 5.152, 5.197], "volume_per_cation_site_A3": 35.14, "by_element": {"La": {"coordination": 7.5, "bond_A": 2.43, "bader_charge_e": 2.15}, "Zr": {"coordination": 6.4, "bond_A": 2.144, "bader_charge_e": 2.68}, "O": {"coordination": 3.2, "bond_A": 2.162, "bader_charge_e": -1.35}}, "mean_anion_shifts_from_fluorite_A": {"tetragonal_along_a": 0.226, "polar_along_c": 0.125, "antipolar_along_c": 0.096}}, "gap_eV": {"r²SCAN+rVV10": 4.22, "HSE06": 5.32}}}, "with the layers changing roles": {"motion": "The spacer layers turn polar as the polar ones turn into spacers. Halfway is the Pbcn structure, or the tetragonal one where the antipolar shift vanishes.", "no_band_to_a_reversed_state": "In r²SCAN+rVV10 the reversed state relaxed to a structure nearer to the tetragonal phase. It ended 0.26 Å rms from the pure tetragonal phase, with 1 atom over 0.7 Å from its sites, and 19% of the way to the polar phase."}, "across the cation planes": {"motion": "The threefold oxygens go on through a plane of cations, by the Pbcm structure. That moves charge the opposite way to the other two routes.", "no_band_to_a_reversed_state": "In r²SCAN+rVV10 the reversed state relaxed to a structure nearer to the tetragonal phase. It ended 0.38 Å rms from the pure tetragonal phase, with 6 atoms over 0.7 Å from its sites, and 35% of the way to the polar phase."}}, "notes_on_the_results": {"doubts": ["The cell that is listed as the polar phase is strongly distorted, and lies 39% of the way to the tetragonal phase. The other energies count from it."]}, "run_times": ["tighter r²SCAN+rVV10 relaxations of the phases in our DFT code, 12 runs (94 atoms): 53 to 146 s each on 8 vCPUs (AMD EPYC).", "one route's r²SCAN+rVV10 relaxations and elastic bands in our DFT code, with starts and steps from PET-MAD, 3 runs (94 atoms): 383 to 1,590 s each on 4 vCPUs (AMD EPYC).", "r²SCAN+rVV10 single points in our DFT code, with a search for lower electronic states and Bader charges (94 atoms): 340 s on 16 vCPUs (AMD EPYC).", "the phases, bands and saddle relaxed again in r²SCAN, in our DFT code, with steps from PET-MAD (94 atoms): 201 s on 8 vCPUs (AMD EPYC).", "tighter r²SCAN relaxations of the phases in our DFT code (94 atoms): 341 s on 8 vCPUs (AMD EPYC).", "r²SCAN single points in our DFT code, with a search for lower electronic states (94 atoms): 115 s on 16 vCPUs (AMD EPYC).", "the phases, bands and saddle relaxed again in PBEsol, in our DFT code, with steps from PET-MAD (94 atoms): 175 s on 8 vCPUs (AMD EPYC).", "tighter PBEsol relaxations of the phases in our DFT code (94 atoms): 291 s on 8 vCPUs (AMD EPYC).", "PBEsol single points in our DFT code, with a search for lower electronic states (94 atoms): 38 s on 16 vCPUs (AMD EPYC).", "the phases, bands and saddle relaxed again in LDA, in our DFT code, with steps from PET-MAD (94 atoms): 141 s on 8 vCPUs (AMD EPYC).", "tighter LDA relaxations of the phases in our DFT code (94 atoms): 133 s on 8 vCPUs (AMD EPYC).", "LDA single points in our DFT code, with a search for lower electronic states (94 atoms): 22 s on 16 vCPUs (AMD EPYC).", "HSE06 single points in our DFT code, with a search for lower electronic states (94 atoms): 50 s on one H200.", "r²SCAN+rVV10 single points in our DFT code, with a search for lower electronic states and Berry phases (94 atoms): 231 s on 8 vCPUs (AMD EPYC).", "r²SCAN+rVV10 single points in our DFT code, with a search for lower electronic states, 2 runs (94 atoms): 120 to 132 s each on 8 vCPUs (AMD EPYC)."]}